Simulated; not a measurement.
{"formula": "Na3AlF6", "space_group": "P2_1/c", "property": "relaxed structure and ground state", "method": {"name": "RPBE", "program": "dft", "in_general": "The crystal is relaxed with density functional theory in a plane-wave PAW code, using RPBE, a GGA functional, with spin. DFT starts from a learned potential's guess (PET-MAD or PET-OMat) where that lies near the starting structure, and from the starting structure too where the guess goes far. A few collinear magnetic orders are tried wherever a moment survives, and the relaxation keeps the starting symmetry unless such an order lowers it. All this is at 0 K, for perfectly ordered crystals, without zero-point energy, spin–orbit coupling, a Hubbard U or long-range dispersion forces."}, "structure": {"cell": {"a": 5.6, "b": 5.797, "c": 9.841, "beta": 124.64}, "sites": [["Na", "2a", 0, 0, 0], ["Na", "4e", 0.231, 0.0502, 0.7454], ["Al", "2d", 0.5, 0, 0.5], ["F", "4e", 0.1852, 0.1739, 0.4539], ["F", "4e", 0.2703, 0.7361, 0.4331], ["F", "4e", 0.3912, 0.0497, 0.2852]], "relaxed_in": "RPBE", "starting_structure": "a measured one from the Crystallography Open Database", "before_relaxation": {"space_group": "P2_1/c", "cell": {"a": 5.405, "b": 5.593, "c": 9.448, "beta": 124.71}, "sites": [["Na", "2a", 0, 0, 0], ["Na", "4e", 0.2344, 0.052, 0.7482], ["Al", "2d", 0.5, 0, 0.5], ["F", "4e", 0.1785, 0.1765, 0.453], ["F", "4e", 0.2715, 0.7285, 0.4362], ["F", "4e", 0.3848, 0.0436, 0.2818]]}}, "values": {"volume_Å3_per_atom": 13.14, "density_g_per_cm3": 2.65, "formation_energy_eV_per_atom": -3.026, "band_gap_eV": 6.63, "least_direct_gap_eV": 6.66, "magnetic_order": "none"}, "measured": ["Measured at an unlisted temperature: a = 5.405 Å, b = 5.593 Å, c = 9.448 Å and β = 124.71° (Ross et al., Journal of Solid State Chemistry, 2003; COD 9012281). The relaxed volume is 11.9% larger. In the measured cell, the relaxed fractional coordinates put every atom within 0.05 Å of its measured place."], "notes_on_the_results": {"notes": ["Relaxed Na₃AlF₆: space group P2_1/c, 20 atoms in the primitive cell, 13.14 Å³ per atom, 2.65 g/cm³", "Neighbours: Na1 has 6 F (2 at 2.32, 2 at 2.39 and 2 at 2.40 Å) [NaF₆ octahedron, angles 85 to 95°]. Na2 has 8 F at 2.37 to 2.99 Å [1 more F at 3.37 Å]. Al has 6 F (2 at 1.85 and 4 at 1.86 Å) [AlF₆ octahedron]. F1 has 1 Al at 1.85 Å and 4 Na (2 at 2.32 to 2.40 and 2 at 2.73 to 2.82 Å). F2 has 1 Al at 1.86 Å and 4 Na (3 at 2.39 to 2.63 and 1 at 2.99 Å). F3 has 1 Al at 1.86 Å and 3 Na (1 at 2.37, 1 at 2.40 and 1 at 2.44 Å). The shortest Na–Na distance is 3.28 Å and Na–Al 3.32 Å.", "Formation energy: −3.026 eV per atom, from bcc Na (space group Im-3m), fcc Al (space group Fm-3m) and F₂ molecules.", "Magnetism: no moments survive from a start with parallel spins.", "Band gap (RPBE): 6.63 eV, indirect, from the zone-boundary point k = (0.5, 0, 0) to Γ. The least direct gap is 6.66 eV, at Γ. Here k is in the reciprocal axes of the conventional cell."]}, "run_times": {"this_calculation": ["RPBE single point, 2 runs (20 atoms): 22 s (150 k-points) and 26 s (36 k-points, spin-polarised) on 4 vCPUs (Intel Xeon).", "RPBE relaxation (20 atoms, 36 k-points, 8 steps): 29 s on 4 vCPUs (AMD EPYC).", "RPBE single point with band energies (20 atoms, 36 k-points, bands at 97 k-points): 7 s on 16 vCPUs (AMD EPYC).", "RPBE single point with band energies (20 atoms, 36 k-points, bands at 20 k-points): 14 s on 4 vCPUs (Intel Xeon).", "Together these used 7.9 vCPU-minutes."]}}